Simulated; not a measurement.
{"material": "amorphous Al₄₅Si₃₀Y₂₅ oxynitride with 12% N", "nominal_atomic_percent": {"Al": 17.6, "N": 7.31, "O": 53.58, "Si": 11.73, "Y": 9.78}, "how_its_cells_were_made": "The learned potential PET-MAD-S 1.6 cooled 6 melts of about 100 atoms (starting temperature 3700 to 4500 K) at 81 to 99 K/ps, with its pressure corrected to DFT's, to 45% of their starting temperature, and then to 300 K in a few ps. VASP, in r²SCAN+rVV10 without spin, then relaxed each glass's atoms and volume at 0 K. Springs kept the hot anions from pairing. So fast a quench leaves more disorder than a real glass has, and the composition may really crystallise or unmix.", "cell": "Number 1 of 6. One cell's values scatter about the glass's.", "atoms_in_the_cell": {"Al": 17, "N": 7, "O": 52, "Si": 11, "Y": 10}, "structure": {"method": "A learned potential's quench, last relaxed in r²SCAN+rVV10 by our DFT code.", "cubic_cell_side_angstrom": 10.688, "positions_angstrom": {"Al": [[5.15, 3.39, 10.32], [4.04, 8.6, 4.53], [0.92, 3.28, 3.67], [6.68, 8.65, 0.73], [1.19, 10.67, 1.74], [1.45, 9.9, 4.4], [0.47, 8.58, 6.93], [6.67, 1.85, 1.97], [5.57, 6.91, 2.66], [7.51, 5.45, 0.75], [7.43, 4.95, 8.63], [3.79, 8.87, 1.5], [6.43, 9.76, 3.34], [10.16, 5.87, 2.63], [2.68, 7.34, 8.6], [10.16, 2.72, 1.05], [2.14, 2.28, 0.44]], "N": [[7.64, 1.75, 8.7], [1.9, 9.01, 1.44], [6.02, 2.03, 6.41], [6.76, 6.97, 10.67], [7.22, 4.09, 10.21], [9.89, 2.97, 9.81], [1.61, 8.88, 8.46]], "O": [[0.26, 10.57, 3.26], [7.31, 3.05, 3.2], [7.36, 0.38, 2.67], [0.85, 10.03, 6.03], [3.63, 4.86, 5.35], [4.8, 5.17, 10.46], [7.12, 9.8, 4.95], [9.81, 8.76, 8.1], [5.14, 9.51, 0.54], [4.64, 9.48, 3.12], [8.8, 2.08, 6.07], [3.07, 6.89, 6.96], [10.51, 0.1, 9.43], [2.61, 2.8, 3.39], [7.7, 4.06, 7.19], [5.86, 1.9, 0.4], [8.37, 2.11, 0.91], [2.83, 0.31, 4.19], [2.78, 0.89, 1.6], [1.07, 3.74, 0.8], [8.77, 5.35, 3.88], [6.58, 5.42, 2.35], [10.25, 7.68, 2.63], [3.4, 2.15, 6.52], [4.88, 3.14, 8.62], [0.43, 2.24, 5.04], [6.07, 6.08, 8.33], [0.91, 6.32, 1.2], [10.16, 2.77, 2.81], [0.24, 1.78, 7.57], [0.77, 5.04, 3.64], [4.86, 7.05, 4.22], [2.32, 8.33, 4.48], [6.4, 4.8, 4.91], [3.58, 3.24, 0.51], [7.67, 9.54, 10.33], [4.94, 1.72, 3.07], [1.9, 5.99, 9.47], [6.76, 9.64, 7.72], [4.21, 7.57, 9.45], [4.12, 7.1, 1.66], [1.82, 1.78, 9.43], [0.08, 7.12, 6.1], [8.88, 5.99, 8.58], [7.27, 7.52, 6.38], [9.21, 5.29, 1.18], [0.5, 1.29, 0.84], [4.34, 0.58, 8.26], [10.46, 4.28, 6.58], [4.92, 8.83, 6.03], [10.46, 8.31, 10.63], [6.79, 8.24, 2.46]], "Si": [[10.34, 2.7, 6.37], [7.33, 4.61, 3.63], [5.37, 6.52, 9.79], [3.36, 1.37, 3.06], [8.17, 2.64, 10.03], [0.59, 7.92, 1.38], [6.54, 9.02, 6.25], [4.71, 2.0, 7.5], [0.16, 9.21, 9.31], [7.47, 2.4, 7.14], [0.17, 1.68, 9.24]], "Y": [[2.83, 5.31, 0.74], [4.74, 3.13, 4.87], [2.27, 0.5, 7.48], [7.88, 8.05, 8.75], [9.0, 5.86, 6.16], [1.92, 6.17, 5.24], [9.14, 1.17, 3.88], [10.61, 5.27, 9.97], [6.11, 0.21, 9.55], [5.07, 6.24, 6.26]]}}, "density": {"method": "The volume that VASP's r²SCAN+rVV10 gave after the learned potential's quench.", "known_error": "It was 4% from the measured density (root mean square) in 45 oxide glasses and dense films.", "g_per_cm3": 3.52}, "thermal_conductivity": {"method": "Calculated by the harmonic theory of Allen and Feldman, in r²SCAN+rVV10 without spin, by our plane-wave PAW DFT code. That relaxed the cell's atoms again at its volume, to 0.003 eV/Å, and found its force constants by perturbation theory, at 500 eV and Γ. They were interpolated to 4×4×4 wavevectors, with the long-ranged forces of the Born charges. A mode's diffusivity sums its couplings to the others by the heat flux, and we gave that sum's delta function a Gaussian's standard deviation of 1.4 meV, which is four spacings of the lower half of the modes. The modes have Bose–Einstein statistics, and the structure is frozen at every temperature. Anharmonicity, the long free paths of sound waves, any electrons' heat and a film's interfaces are left out.", "known_error": "It usually reads low, and it failed its check on films. For about 55 bulk oxide glasses at room temperature, it gave a median 0.8 of the measured value, and 0.65 to 1.1 for eight in ten. About a quarter of those were measured as diffusivities, which we multiplied by our own heat capacities. For 19 oxide and nitride films the median was 0.8 too, but that range was 0.5 to 1.6, and it predicted the changes between one laboratory's films no better than assuming none. In–Zn and In–Ga–Zn oxides read 0.45 to 0.75, and no oxide of Hf or Zr could be checked. Other temperatures are nearly unchecked, and the cold values can be much lower still, as Si₃N₄'s was at 100 K.", "at_300_k_w_per_m_k": 0.891, "along_x_y_and_z_at_300_k_w_per_m_k": [0.846, 0.878, 0.95], "by_temperature_w_per_m_k": {"100 K": 0.416, "150 K": 0.595, "200 K": 0.725, "250 K": 0.82, "300 K": 0.891, "400 K": 0.985, "500 K": 1.04, "600 K": 1.08}}, "dielectric_response": {"method": "Perturbation theory in r²SCAN+rVV10 by our DFT code, on a shifted 2×2×2 mesh, with the ions' part from the harmonic modes at Γ. One soft mode can dominate that part in a cell.", "known_error": "These weren't themselves checked against measurements. In 356 oxide cells both constants were a median 2% above those of a method in VASP, whose static constant erred by about 25% against measured oxides. That one was 1.6 to 1.8 times too high for five of nine films with much La or Zr, and only 0.4 to 0.6 of the four highest measured constants, those of Nb₂O₅, SrTa₂O₆, LaLuO₃ and a bismuth borate.", "electronic_dielectric_constant": 3.07, "static_dielectric_constant": 9.49, "mean_born_charges_e": {"Al": 2.71, "N": -2.22, "O": -1.94, "Si": 3.09, "Y": 3.64}}, "run_times": ["r²SCAN+rVV10 relaxation, perturbation theory with a field and Allen–Feldman sums in our DFT code (97 atoms): 359 s on 16 vCPUs (AMD EPYC)."]}